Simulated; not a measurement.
{"formula": "Ca2Co2GeC", "space_group": "Immm", "property": "plasma frequency and Fermi velocity", "method": {"name": "r²SCAN", "program": "The DFT code and BoltzTraP2 26.3.1", "known_error": "In our tests on 28 metals, its plasma frequencies missed the measured ones by 13% in the median and were mostly too high, most of all in the magnets Fe and FeSn, at 1.7 and 2.6 times the measured."}, "notes": ["BoltzTraP2 interpolated the bands from 6298 irreducible k-points. The sums over the Fermi surface are at 300 K, without spin–orbit coupling. The plasma frequency is Drude's, unscreened. All electrons are taken to have one mean free path λ, which isn't calculated. Correlations that make electrons heavier are left out.", "These are the figures of the magnetic order that is given, and can change much with that order.", "The remaining notes are on the crystal's structure and ground state.", "r²SCAN puts the magnetic metals Cr, Fe and Co too low in energy beside many of their compounds, so one that has been made can seem unstable, most of all where that element is among its competing phases.", "r²SCAN can give a metal moments that are too large, or that the real one lacks, and can choose the wrong order."], "structure": {"cell": {"a": 3.94, "b": 6.007, "c": 8.884}, "sites": [["Ca", "4i", 0, 0, 0.3129], ["Co", "4g", 0, 0.2079, 0], ["Ge", "2b", 0, 0.5, 0.5], ["C", "2d", 0.5, 0, 0.5]], "relaxed_in": "r²SCAN", "starting_structure": "a calculated one, made by putting other elements into a structure from the Materials Project or the Crystallography Open Database and relaxing it with the learned potential PET-OMat"}, "values": {"plasma_frequency_eV": 2.66, "rms_fermi_velocity_1e5_m_per_s": 5.21, "resistivity_times_mean_free_path_1e-16_ohm_m2": 40.2, "lowest_plasma_frequency_eV": 0.5, "highest_plasma_frequency_eV": 4.29, "resistivity_times_mean_free_path_along_best_axis_1e-16_ohm_m2": 15.9, "resistivity_times_mean_free_path_along_worst_axis_1e-16_ohm_m2": 467}, "ground_state": {"method": "r²SCAN", "program": "dft", "energy_above_hull_meV_per_atom": 66, "magnetic_order": "antiferromagnetic"}, "notes_on_the_results": {"notes": ["The plasma frequency is 4.29 eV along a, 1.61 along b and 0.50 along c, with a root mean square of 2.66. On their own k-mesh, these sums have 0.17 states per eV and atom at the Fermi level.", "The resistivity times λ is 15.9 × 10⁻¹⁶ Ω m² along a, 103 along b and 467 along c, with a harmonic mean of 40.2."]}, "run_times": {"this_property": ["r²SCAN single point with band energies, 20 runs (12 atoms, 540 k-points, spin-polarised): from 20 s (bands at 112 k-points) to 78 s (bands at 699 k-points) on 16 vCPUs (AMD EPYC), summing to 17 min.", "BoltzTraP2, band interpolation and Boltzmann transport, 4 runs (12 atoms): from 3 s (8 bands, 112 irreducible k-points) to 22 s (10 bands, 2,017 irreducible k-points) on 4 vCPUs (AMD EPYC), summing to 34 s.", "BoltzTraP2, band interpolation and Boltzmann transport (12 atoms, 10 bands, 6,298 irreducible k-points): 97 s on 32 vCPUs (Intel Xeon).", "Together these used 5.5 vCPU-hours."]}}